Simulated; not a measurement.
{"formula": "Hg3AsS4Br", "space_group": "P6_3mc", "property": "an insulator's quasiparticle gap, as photoemission measures it", "method": {"name": "G₀W₀, starting from the crystal as relaxed in r²SCAN", "program": "dft", "settings": {"start": "r²SCAN"}, "as_run": ["G₀W₀ from r²SCAN, by the DFT code, on the structure that r²SCAN relaxed in the DFT code, with the screening's full dependence on frequency and without spin–orbit coupling or phonons."], "by_quantity": ["band gap, least direct gap: G₀W₀ from r²SCAN"], "in_general": "One step of many-body perturbation theory corrects a starting functional's band edges for screened exchange and correlation. Excitons, phonons and spin–orbit coupling, which usually lower absorption edges, are left out. Started from r²SCAN it averaged 0.1 eV above 24 simple solids' measured gaps, and started from HSE06 0.3, scattering by 0.2. From r²SCAN, shallow filled d levels left gaps too narrow, by 1.4 eV in CuCl and 0.5 in ZnO, probably partly because our basis is incomplete. The DFT code calculates the quasiparticle levels. Our own scripts extrapolate them in plane waves and k-points, interpolate the corrections onto the crystal's denser bands, and for heavy atoms may estimate spin–orbit coupling from its effect in r²SCAN."}, "notes": ["G₀W₀ from r²SCAN, by the DFT code, on the structure that r²SCAN relaxed in the DFT code, with the screening's full dependence on frequency and without spin–orbit coupling or phonons."], "values": {"band_gap_by_G₀W₀_from_r²SCAN_in_eV": 2.65, "least_direct_gap_by_G₀W₀_from_r²SCAN_in_eV": 2.91, "excess_of_the_least_direct_gap_over_the_band_gap_by_G₀W₀_from_r²SCAN_in_eV": 0.26}, "structure": {"cell": {"a": 7.505, "c": 9.626}, "sites": [["Hg", "6c", 0.496, 0.504, 0], ["As", "2a", 0, 0, 0.0128], ["S", "2b", "1/3", "2/3", 0.1328], ["S", "6c", 0.1492, 0.8508, 0.3874], ["Br", "2b", "1/3", "2/3", 0.7174]], "relaxed_in": "r²SCAN", "starting_structure": "a measured one from the Crystallography Open Database"}, "notes_on_the_results": {"notes": ["Band gap by G₀W₀: 2.65 eV, indirect, from M to Γ. The least direct gap is 2.91 eV, at Γ.", "In r²SCAN, G₀W₀'s two edge states lie 1.80 eV apart. With bare exact exchange in place of r²SCAN's exchange and correlation they would lie 7.8 eV apart, so screening takes back 5.1 eV. The quasiparticles' weights Z are 0.75 at the top and 0.79 at the bottom.", "Convergence: 18 k-points, with the screening and the empty bands cut off at 100 eV, give an unconverged 2.56 eV. Extrapolating the mesh, from 8 and 18 points, changes that by +0.04 eV. Extrapolating the basis, by runs with harder PAW files and cutoffs of up to 260 eV on a coarser mesh, and by a remainder that is fitted to higher cutoffs in small cells, changes it by +0.05 eV. The numerical error is about ±0.07 eV, mostly from the basis.", "Spin–orbit coupling changes r²SCAN's gap by under 0.02 eV."], "on_the_method": {"caveats": ["The numerical error is about ±0.07 eV, mostly from the basis."], "uncertainty_of_the_calculation": {"band gap": "0.07 eV"}}}, "run_times": {"this_calculation": ["G₀W₀@r²SCAN quasiparticle energies with their ground state, 3 runs (18 atoms): from 18 s (1 k-point, 1,172 bands, 100 eV screening cutoff) to 62 s (2×2×2 k-mesh, 1,172 bands, 100 eV screening cutoff) on 4 vCPUs (AMD EPYC), summing to 1.8 min.", "G₀W₀@r²SCAN quasiparticle energies with their ground state, 2 runs (18 atoms): 13 s (1 k-point, 2,376 bands, 165 eV screening cutoff) and 84 s (18 k-points, 1,172 bands, 100 eV screening cutoff) on 16 vCPUs (AMD EPYC).", "G₀W₀@r²SCAN quasiparticle energies with their ground state (18 atoms, 1 k-point, 4,586 bands, 260 eV screening cutoff): 50 s on 60 vCPUs (AMD EPYC).", "r²SCAN single point with band energies, 2 runs (18 atoms, 3×3×3 k-mesh, bands at 4 k-points): 15 to 30 s each on 4 vCPUs (AMD EPYC).", "r²SCAN+SOC single point with band energies (18 atoms, 3×3×3 k-mesh, with a search for the band edges over many further k-points): 83 s on 16 vCPUs (Intel Xeon).", "Together these used 1.8 vCPU-hours."]}}